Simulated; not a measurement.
{"material": "amorphous Al₀.₆Ti₀.₄O₁.₇ on InGaAs₂", "family": "amorphous insulators on silicon, germanium and other cubic channels", "design": {"channel": "InGaAs2", "host": "Al", "guest": "Ti", "share": 0.4, "nitrogen": 0}, "what": "one cell of amorphous Al₀.₆Ti₀.₄O₁.₇", "formula": "Al26Ti17O73", "method": "Quenched from the melt with the learned potential PET-MAD, which also gave the vibrations, and relaxed with its cell in r²SCAN (our DFT code). The gap with vibrations is from one snapshot, so its difference from the gap at rest is noisy. A gap is at Γ. It passes over one filled level for every 20 anions, and up to as many empty ones that are spread over fewer than ten atoms. The optical permittivity is from r²SCAN in VASP.", "check_against_measurements": {"summary": "This method failed its check, against internal photoemission from one group on 12 channels and photoemission from seven groups on silicon. Between channels, a change in the insulator's conduction edge over the channel's valence edge was 0.68 eV off (root mean square), where 0.5 was allowed and predicting no change gives 0.70. A change of insulator was 0.69 eV off for electrons, against 0.64, and 0.87 for holes, against 0.92. Without silica, both were about twice as far off as predicting no change. Against internal photoemission, the conduction edges of insulators other than silica lay 0.5 eV too low on silicon, on average, and 0.5 eV too high on germanium. Barriers for holes were 0.7 eV too high on average, and Al₂O₃'s and HfO₂'s on silicon 0.9 to 2.3 eV too high. Nine of the alloy channels weren't compared, SiGe among them. The channel's gap, which the barrier for electrons subtracts, is unchecked, as are the density, the permittivity and the bonds.", "properties": {}}, "caveats": ["By our own rule, a cell is partly crystallised if its cations' strongest Bragg peak is over half a perfect crystal's. Glassy ones have 0.15 to 0.4 of it, and some lie between.", "The hybrid's gaps of these glasses can miss those of real films by about 2 eV either way. Silica's is 9.9 eV against a measured 8.9 (Afanas'ev and Stesmans, 2000)."], "quench_ps": 13.8, "partly_crystallised": false, "density_g_cm3": 3.105, "optical_permittivity_zz": 3.465, "gap_ev": {"r2scan": 3.792, "hse06": 5.082, "dielectric_dependent_pbe0": 6.249, "dielectric_dependent_pbe0_with_vibrations": 5.846}, "cations": {"Al": {"anions_around": 4.538, "median_bond_angstrom": 1.807}, "Ti": {"anions_around": 5.353, "median_bond_angstrom": 1.953}}, "largest_force_left_ev_angstrom": 0.048, "structure_from_learned_potential": {"lattice_angstrom": [[11.337, 0.0, 0.0], [0.0, 11.337, 0.0], [0.0, 0.0, 11.337]], "sites_fractional": [["O", 0.4053, 0.4881, 0.4822], ["O", 0.7359, 0.7007, 0.8016], ["O", 0.2439, 0.0727, 0.2264], ["O", 0.7912, 0.7511, 0.5004], ["Al", 0.7511, 0.027, 0.5837], ["Al", 0.1564, 0.3932, 0.2955], ["Al", 0.2013, 0.7437, 0.6742], ["Al", 0.6715, 0.5798, 0.8916], ["O", 0.5998, 0.0996, 0.5703], ["O", 0.4225, 0.0373, 0.8393], ["O", 0.8906, 0.8419, 0.0593], ["Al", 0.6873, 0.0898, 0.0633], ["O", 0.5398, 0.6676, 0.5991], ["O", 0.0727, 0.4544, 0.8322], ["Al", 0.2669, 0.8539, 0.925], ["Ti", 0.2047, 0.4571, 0.6986], ["Al", 0.1221, 0.5973, 0.9064], ["O", 0.3992, 0.6843, 0.3781], ["O", 0.2226, 0.2893, 0.7118], ["Al", 0.7864, 0.0093, 0.8619], ["O", 0.7194, 0.9802, 0.4254], ["Al", 0.1471, 0.059, 0.0974], ["O", 0.8713, 0.8615, 0.3181], ["Al", 0.0876, 0.5925, 0.1933], ["O", 0.6634, 0.7528, 0.2467], ["O", 0.0257, 0.4486, 0.2298], ["Al", 0.4386, 0.7624, 0.5159], ["O", 0.8545, 0.2765, 0.2823], ["O", 0.7597, 0.5726, 0.3451], ["O", 0.1979, 0.5439, 0.317], ["O", 0.1849, 0.6185, 0.7597], ["O", 0.0371, 0.9883, 0.1851], ["O", 0.0188, 0.2274, 0.5905], ["Al", 0.8937, 0.2124, 0.6851], ["O", 0.1781, 0.0852, 0.4883], ["O", 0.6833, 0.8879, 0.6484], ["O", 0.4603, 0.6474, 0.1416], ["O", 0.5973, 0.4433, 0.9754], ["O", 0.1007, 0.2722, 0.3705], ["Al", 0.7224, 0.4379, 0.6712], ["Ti", 0.4905, 0.747, 0.2633], ["Ti", 0.9752, 0.8157, 0.473], ["O", 0.1323, 0.5202, 0.0494], ["Ti", 0.9539, 0.2651, 0.4385], ["O", 0.833, 0.0948, 0.983], ["O", 0.9563, 0.0934, 0.3777], ["O", 0.7357, 0.6595, 0.0194], ["O", 0.881, 0.889, 0.8314], ["Ti", 0.7712, 0.6267, 0.1848], ["O", 0.6078, 0.4948, 0.7589], ["Ti", 0.2259, 0.3771, 0.0345], ["Al", 0.5371, 0.9855, 0.4821], ["Ti", 0.3995, 0.6608, 0.9964], ["O", 0.7728, 0.5685, 0.6079], ["O", 0.0834, 0.1921, 0.0569], ["O", 0.5571, 0.8327, 0.4236], ["O", 0.9254, 0.6512, 0.1903], ["O", 0.0899, 0.8864, 0.3907], ["Ti", 0.8571, 0.5698, 0.4648], ["Al", 0.2803, 0.583, 0.4466], ["O", 0.9868, 0.6742, 0.9079], ["Ti", 0.4779, 0.4408, 0.8686], ["O", 0.4622, 0.0544, 0.3644], ["Al", 0.7111, 0.2292, 0.2441], ["O", 0.8454, 0.3595, 0.7045], ["O", 0.7979, 0.4686, 0.8944], ["O", 0.4094, 0.8751, 0.2179], ["O", 0.2908, 0.708, 0.5549], ["Ti", 0.9817, 0.9334, 0.7039], ["O", 0.3484, 0.4823, 0.9693], ["O", 0.6779, 0.2477, 0.0888], ["O", 0.2695, 0.8551, 0.7643], ["Al", 0.6482, 0.2353, 0.5037], ["Al", 0.7353, 0.3817, 0.019], ["O", 0.6182, 0.2497, 0.3573], ["O", 0.1999, 0.9703, 0.9883], ["Al", 0.9275, 0.3955, 0.8393], ["O", 0.0763, 0.0505, 0.7229], ["O", 0.1851, 0.4927, 0.5524], ["O", 0.3777, 0.4788, 0.7173], ["O", 0.8937, 0.329, 0.0339], ["Al", 0.8349, 0.0175, 0.3208], ["Al", 0.7152, 0.8226, 0.3818], ["Ti", 0.6945, 0.7314, 0.6453], ["Al", 0.1579, 0.1568, 0.63], ["Al", 0.3641, 0.9678, 0.708], ["Al", 0.4974, 0.9728, 0.959], ["O", 0.4331, 0.9092, 0.5831], ["O", 0.9016, 0.9494, 0.566], ["O", 0.8014, 0.1928, 0.5368], ["Ti", 0.3431, 0.2001, 0.8087], ["Al", 0.9004, 0.382, 0.1816], ["O", 0.2391, 0.7042, 0.9584], ["O", 0.5105, 0.6285, 0.8929], ["Ti", 0.8568, 0.7499, 0.9328], ["O", 0.4192, 0.8382, 0.9696], ["O", 0.9581, 0.2384, 0.8334], ["O", 0.2548, 0.3494, 0.1813], ["O", 0.0611, 0.8056, 0.6335], ["O", 0.9127, 0.4171, 0.4672], ["Al", 0.9522, 0.1948, 0.9808], ["Ti", 0.4947, 0.4978, 0.6041], ["O", 0.2998, 0.1007, 0.6761], ["O", 0.1196, 0.7449, 0.1761], ["O", 0.2802, 0.2494, 0.9453], ["Ti", 0.116, 0.0484, 0.3555], ["O", 0.7689, 0.4644, 0.1501], ["O", 0.6517, 0.9878, 0.9373], ["Ti", 0.9907, 0.8328, 0.1859], ["Ti", 0.4066, 0.0325, 0.2243], ["O", 0.9935, 0.6625, 0.4422], ["O", 0.7434, 0.0726, 0.2098], ["O", 0.8103, 0.0818, 0.7276], ["O", 0.615, 0.3719, 0.5761], ["O", 0.4747, 0.2879, 0.8141], ["O", 0.5138, 0.0576, 0.0928]]}, "structure_after_r2scan": {"lattice_angstrom": [[10.987, -0.125, 0.041], [-0.125, 11.39, -0.055], [0.041, -0.055, 11.466]], "sites_fractional": [["O", 0.4032, 0.4823, 0.489], ["O", 0.737, 0.6981, 0.8028], ["O", 0.2487, 0.0829, 0.2242], ["O", 0.7947, 0.7505, 0.4981], ["Al", 0.7506, 0.0257, 0.587], ["Al", 0.1549, 0.3937, 0.2896], ["Al", 0.1971, 0.741, 0.6772], ["Al", 0.6691, 0.5739, 0.8886], ["O", 0.5958, 0.095, 0.5731], ["O", 0.4295, 0.0387, 0.8356], ["O", 0.8917, 0.8418, 0.0604], ["Al", 0.6909, 0.0843, 0.0664], ["O", 0.541, 0.664, 0.5998], ["O", 0.0817, 0.4446, 0.855], ["Al", 0.2686, 0.8574, 0.9226], ["Ti", 0.2011, 0.4552, 0.7034], ["Al", 0.123, 0.5972, 0.9135], ["O", 0.3961, 0.6754, 0.3811], ["O", 0.2243, 0.2872, 0.7135], ["Al", 0.7969, 0.0112, 0.8652], ["O", 0.7152, 0.9776, 0.4292], ["Al", 0.1549, 0.0675, 0.0949], ["O", 0.8696, 0.8644, 0.3166], ["Al", 0.085, 0.5969, 0.2013], ["O", 0.6604, 0.7501, 0.2461], ["O", 0.0181, 0.4526, 0.2372], ["Al", 0.4379, 0.7567, 0.5168], ["O", 0.8474, 0.2774, 0.2861], ["O", 0.7575, 0.5719, 0.345], ["O", 0.1985, 0.5414, 0.3211], ["O", 0.172, 0.6166, 0.7608], ["O", 0.0366, 0.9988, 0.1777], ["O", 0.0224, 0.2299, 0.589], ["Al", 0.8957, 0.2168, 0.6869], ["O", 0.1858, 0.0938, 0.4847], ["O", 0.686, 0.8838, 0.6497], ["O", 0.4545, 0.6426, 0.14], ["O", 0.5796, 0.4235, 0.9759], ["O", 0.1016, 0.2695, 0.3626], ["Al", 0.7276, 0.4392, 0.6695], ["Ti", 0.482, 0.7406, 0.2629], ["Ti", 0.9801, 0.8199, 0.4692], ["O", 0.1255, 0.5277, 0.0588], ["Ti", 0.951, 0.2674, 0.4405], ["O", 0.8433, 0.0927, 0.9896], ["O", 0.953, 0.0976, 0.3785], ["O", 0.732, 0.6553, 0.0185], ["O", 0.8896, 0.8908, 0.8331], ["Ti", 0.7639, 0.6252, 0.1833], ["O", 0.6099, 0.4895, 0.7603], ["Ti", 0.211, 0.3825, 0.026], ["Al", 0.5382, 0.9803, 0.4787], ["Ti", 0.3958, 0.6605, 0.995], ["O", 0.7794, 0.5711, 0.6081], ["O", 0.1063, 0.2028, 0.0384], ["O", 0.5543, 0.8268, 0.4217], ["O", 0.9218, 0.6542, 0.1903], ["O", 0.0912, 0.8991, 0.3843], ["Ti", 0.8596, 0.5729, 0.4612], ["Al", 0.2758, 0.5759, 0.4534], ["O", 0.9804, 0.6664, 0.9087], ["Ti", 0.4589, 0.4273, 0.8727], ["O", 0.4634, 0.0439, 0.3608], ["Al", 0.7015, 0.2233, 0.2488], ["O", 0.8541, 0.3661, 0.7082], ["O", 0.7926, 0.4619, 0.9034], ["O", 0.3985, 0.8662, 0.2163], ["O", 0.2875, 0.7015, 0.5591], ["Ti", 0.9827, 0.9366, 0.6997], ["O", 0.3273, 0.5018, 0.9618], ["O", 0.6752, 0.2409, 0.094], ["O", 0.2671, 0.8566, 0.764], ["Al", 0.643, 0.2325, 0.5086], ["Al", 0.7249, 0.3764, 0.0232], ["O", 0.6098, 0.2416, 0.3644], ["O", 0.2171, 0.9793, 0.9908], ["Al", 0.9263, 0.3944, 0.849], ["O", 0.0822, 0.0537, 0.7211], ["O", 0.1772, 0.4869, 0.5588], ["O", 0.3724, 0.4827, 0.7219], ["O", 0.8966, 0.3289, 0.0407], ["Al", 0.8311, 0.017, 0.323], ["Al", 0.7146, 0.8178, 0.3819], ["Ti", 0.698, 0.7283, 0.647], ["Al", 0.1643, 0.1598, 0.6276], ["Al", 0.368, 0.9681, 0.7053], ["Al", 0.4995, 0.9721, 0.9551], ["O", 0.4323, 0.9037, 0.5813], ["O", 0.9045, 0.954, 0.5625], ["O", 0.8005, 0.1948, 0.5423], ["Ti", 0.3574, 0.202, 0.7982], ["Al", 0.8911, 0.3838, 0.1868], ["O", 0.2316, 0.7125, 0.9586], ["O", 0.5095, 0.6188, 0.8947], ["Ti", 0.8547, 0.7502, 0.9338], ["O", 0.4245, 0.8358, 0.9621], ["O", 0.9549, 0.2392, 0.8365], ["O", 0.2487, 0.3561, 0.1687], ["O", 0.0602, 0.8078, 0.6285], ["O", 0.9119, 0.4186, 0.4678], ["Al", 0.9594, 0.2002, 0.9822], ["Ti", 0.4954, 0.4937, 0.6086], ["O", 0.3101, 0.1017, 0.6688], ["O", 0.1224, 0.7497, 0.1846], ["O", 0.3276, 0.2944, 0.9303], ["Ti", 0.1193, 0.0641, 0.3534], ["O", 0.7575, 0.4617, 0.1515], ["O", 0.6583, 0.9858, 0.9377], ["Ti", 0.9932, 0.8395, 0.1867], ["Ti", 0.4076, 0.0231, 0.2223], ["O", 0.9999, 0.6675, 0.4324], ["O", 0.7379, 0.0689, 0.2139], ["O", 0.8144, 0.0806, 0.7292], ["O", 0.6192, 0.3733, 0.5733], ["O", 0.4868, 0.2881, 0.773], ["O", 0.5155, 0.0503, 0.0917]]}, "run_times": ["r²SCAN and HSE06 on the channel's crystal in our DFT code (8 atoms): 279 s on 16 vCPUs (AMD EPYC).", "melt, quench and vibrations of the glass with PET-MAD, 6 runs (116 atoms): 2,642 to 3,675 s each on 4 vCPUs (AMD EPYC).", "r²SCAN relaxation of the glass in our DFT code, 6 runs (116 atoms): 158 to 396 s each on 16 vCPUs (AMD EPYC, Intel Xeon).", "levels of the glass in our DFT code, once with HSE06 and twice with dielectric-dependent PBE0, 6 runs (116 atoms): 231 to 496 s each on 16 vCPUs (AMD EPYC, Intel Xeon).", "melt and quench of the insulator on the channel with PET-MAD, 10 runs (262 atoms): 639 to 1,589 s each on 16 vCPUs (AMD EPYC, Intel Xeon).", "r²SCAN relaxation of the stack in our DFT code, 10 runs (262 atoms): 329 to 545 s each on 16 vCPUs (AMD EPYC)."]}